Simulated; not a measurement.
{"formula": "Na3Mn2SbO6", "space_group": "C2/m", "property": "electronic permittivity and Born charges", "method": {"name": "HSE06 perturbation theory, with the ions held, on the structure from r²SCAN+U (U = 1.7 eV on Mn), in its magnetic order", "program": "dft", "known_error": "In our tests of HSE06 on 15 magnetic insulators, beside four in which it gave no value or didn't finish, the electronic permittivity was typically 6% from the measured one, and no crystal's mean error was much over 10%, except in two compounds of Eu, whose values were 20 and 51% too high."}, "notes": ["The indices and the reflectance, at normal incidence, hold well below the gap and above the vibrations, and the polarisability is by Clausius and Mossotti's relation. A single permittivity is a mean over directions, and the single index and the reflectance follow from the mean electronic permittivity. The principal indices are listed lowest first, and the birefringence is their spread.", "Tensors have x along a and y in the plane of a and b, and a Born tensor is that of the atom at its site's listed position, with a row for each direction of the field. An element's sites are numbered in the structure's order.", "The structure's stability wasn't tested in HSE06.", "The values leave out spin–orbit coupling.", "The remaining notes are on the crystal's structure and ground state.", "In our tests on oxides of divalent Mn or Ni, the gap in r²SCAN with a U was mostly too narrow, by up to 1.8 eV.", "r²SCAN+U can choose the wrong magnetic order, or give one to a crystal that really has none."], "structure": {"cell": {"a": 5.502, "b": 9.498, "c": 5.689, "beta": 109.13}, "sites": [["Na", "2a", 0, 0, 0], ["Na", "4g", 0, 0.3285, 0], ["Mn", "4h", 0, 0.1663, 0.5], ["Sb", "2d", 0, 0.5, 0.5], ["O", "4i", 0.2651, 0, 0.7063], ["O", "8j", 0.2224, 0.3471, 0.7102]], "relaxed_in": "r²SCAN+U (U = 1.7 eV on Mn)", "starting_structure": "a measured one from the Crystallography Open Database"}, "values": {"electronic_permittivity": 3.29, "refractive_index": 1.81, "principal_refractive_indices": [1.69, 1.872, 1.872], "birefringence": 0.182, "reflectance_below_the_gap": 0.084, "electronic_polarisability_Å3_per_formula_unit": 14.5, "electronic_permittivity_tensor": [[3.5, 0, 0], [0, 3.5, 0], [0, 0, 2.86]], "born_charges_e": [{"site": "Na1", "mean": 1.12, "tensor": [[1.1, 0, -0.02], [0, 0.88, 0], [-0.01, 0, 1.38]]}, {"site": "Na2", "mean": 1.12, "tensor": [[0.94, 0, 0.01], [0, 1.05, 0], [0.01, 0, 1.38]]}, {"site": "Mn", "mean": 2.17, "tensor": [[2.61, 0, 0.01], [0, 2.62, 0], [0, 0, 1.28]]}, {"site": "Sb", "mean": 4.14, "tensor": [[4.7, 0, 0], [0, 4.71, 0], [0.03, 0, 3.01]]}, {"site": "O1", "mean": -1.96, "tensor": [[-2.36, 0, 0.14], [0, -1.93, 0], [0.16, 0, -1.6]]}, {"site": "O2", "mean": -1.98, "tensor": [[-2.05, 0.19, -0.08], [0.18, -2.26, 0.14], [-0.09, 0.15, -1.63]]}]}, "ground_state": {"method": "r²SCAN+U", "program": "dft", "energy_above_hull_meV_per_atom": 0, "magnetic_order": "antiferromagnetic"}, "run_times": {"this_property": ["HSE06 single point (12 atoms, 32 k-points, spin-polarised): 29 s on 16 vCPUs (AMD EPYC).", "HSE06 DFPT permittivity and Born charges with their ground state (12 atoms, 32 k-points, spin-polarised): 14 min on 16 vCPUs (AMD EPYC).", "Together these used 4.0 vCPU-hours."]}}